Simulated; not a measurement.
{"formula": "BaY2Se4", "space_group": "Pnma", "property": "Bader charges", "method": {"name": "r²SCAN+rVV10, with Bader's analysis of the density", "program": "our DFT code", "known_error": "In our tests on over 100 crystals, our DFT code's and VASP's mean charges of an element differed by 0.01 e in the median, and by about 0.3 e at most, in perchlorates, where our DFT code's match a calculation with all the electrons."}, "notes": ["A Bader charge is not an oxidation state: in a salt it's usually smaller, and in an alloy it also counts how the atoms share the space.", "Our own script averages the atoms' charges, and gives any maximum of the density on a bond between two like atoms of a non-metal or metalloid to those atoms.", "The remaining notes are on the crystal's structure and ground state.", "The gap in r²SCAN+rVV10 is typically 20 to 30% too narrow, by our tests."], "values": {"mean_charges_e": {"Ba": 1.45, "Y": 1.98, "Se": -1.35}, "mean_basin_volumes_Å3": {"Ba": 26.7, "Y": 15.3, "Se": 35.9}}, "structure": {"cell": {"a": 12.729, "b": 4.182, "c": 15.1}, "sites": [["Ba", "4c", 0.2408, 0.25, 0.1645], ["Y", "4c", 0.0648, 0.25, 0.3915], ["Y", "4c", 0.0795, 0.25, 0.9003], ["Se", "4c", 0.0855, 0.25, 0.5773], ["Se", "4c", 0.2935, 0.25, 0.8363], ["Se", "4c", 0.3733, 0.25, 0.5253], ["Se", "4c", 0.4762, 0.25, 0.2832]], "relaxed_in": "r²SCAN+rVV10", "starting_structure": "a calculated one from the Materials Project"}, "ground_state": {"method": "r²SCAN+rVV10", "program": "our DFT code", "energy_above_hull_meV_per_atom": 0, "magnetic_order": "none"}, "run_times": {"this_property": ["Our DFT code, r²SCAN+rVV10 single point with Bader charges (28 atoms, 60 k-points): 35 s on 16 vCPUs (AMD EPYC)."]}}